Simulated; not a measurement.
{"material": "amorphous SiO₂/largely crystalline HfO₂ with an oxide layer of 75% Be and 25% Ta", "family": "dipole layers between amorphous silica and largely crystalline hafnia", "design": {"dopant": "Be", "codopant": "Ta", "share": 25}, "added_cations_1e14_per_cm2": {"Be": 5.44, "Ta": 1.81}, "method": "Learned potentials made this structure. NEP89 quenched the two films, and PET-MAD relaxed them, and then, with every mass set to 25 u, melted the middle of the stack at 5000 K, held it at 3200 K for 4.5 ps, cooled it to 1400 K in 9 ps and then to 100 K, and relaxed it. r²SCAN at 500 eV (PAW, Γ point, dipole correction) then relaxed it for up to 12 steps, towards 0.12 eV/Å. Atoms tagged 0 stayed where the potentials put them, and those tagged 2 moved as one body. The undoped stacks' and crystalline oxides' values were calculated beforehand in the DFT code, with the same PAW files. A threshold shift is the vacuum step of a blank, which is the same stack with a layer of HfO₂, less this stack's.", "check_against_measurements": "This method missed its check: for six elements, differences between mean shifts were 0.32 V off, where 0.25 was allowed and predicting no change gives 0.44. That supports a large change's direction, and not its size. The other quantities are unchecked. No measured shift was compared for Be.", "limits": "There is no silicon channel, gate metal or fixed charge, and the layer was put at the interface by hand. The potentials have no explicit long-range electrostatics. PET-MAD's energies favour large dipoles more than r²SCAN's do, so it probably exaggerates differences between layers. The slab's free faces can set its gap. The melt's height is fixed by an assumed volume for each oxide, which the added thickness mostly repeats.", "note": "This is one small glass. Its step scatters from glass to glass by 0.6 to 1.2 V, depending on the layer, so only the mean of many is a prediction. A state's shares are as the DFT code divides it among the atoms, and another division would give other shares.", "zero_of_the_shifts": "The blank only adds HfO₂ to HfO₂, which should shift nothing, yet its vacuum step lies 0.26 ± 0.05 V from that of the stack with no layer, for an unknown cause. So the zero of these shifts is unsure by about that much, and those from the blank were mostly more negative than the measured ones.", "threshold_shift_of_all_cells_V": {"mean": 0.172, "standard_error": 0.075, "cells": 128, "mean_from_the_stack_with_no_layer": 0.437}, "r2SCAN": {"vacuum_step_hafnia_less_silica_eV": -1.373, "slab_gap_eV": 4.113, "highest_filled_state_shares": {"O": 0.94, "Si": 0.0, "Hf": 0.04, "Be": 0.02, "Ta": 0.0}, "lowest_empty_state_shares": {"O": 0.38, "Si": 0.01, "Hf": 0.46, "Be": 0.01, "Ta": 0.14}, "threshold_shift_V": 0.144, "largest_force_left_eV_per_angstrom": 0.091, "dopants": {"Be": {"effective_coordination_number": 3.18, "oxygen_bond_angstrom": 1.584, "share_of_its_oxygens_on_Si": 0.35, "share_of_its_oxygens_on_Hf": 0.65}, "Ta": {"effective_coordination_number": 4.78, "oxygen_bond_angstrom": 1.921, "share_of_its_oxygens_on_Si": 0.33, "share_of_its_oxygens_on_Hf": 0.44}}, "Si_O_Si_bridges": 40, "oxygens_on_one_Si": 16, "O_O_bonds": 0}, "structure_from_the_learned_potentials": {"cell_angstrom": [10.5, 10.5, 28.0], "elements": "O Si O O Si Si O O O O O Si O Si O Si O O Si O O O O Si Si O Si O Si O Si O O O Si Si O O Si O O O Si O Si O Si Si Si O O O Si Si O O O Si O O O O O O O Si O O O O O O O O O Hf Hf O O O O O O O O Hf O O O O O O O Hf O O O O O O Hf Hf O O O O Hf O Hf Hf O O O Hf Hf O O O O Hf O O O Hf O Hf O O O Hf Hf Hf O Hf O Hf O Hf Hf Hf Hf O O Hf Be O O O O Be O O Ta O Be Ta O Be Be O Be O O", "tags": "1000001100100110001011011011110010101011100100010011000011100010000010102122111222221221122212122111122111111221111212211121222222222211112211111111111111111111111", "positions_angstrom": [[8.305, 9.414, 9.621], [5.124, 1.172, 6.176], [5.323, 3.706, 8.514], [8.865, 1.651, 5.879], [7.66, 2.62, 6.398], [10.136, 1.412, 6.849], [7.604, 4.188, 11.858], [3.203, 0.43, 10.583], [8.237, 4.099, 6.145], [4.528, 6.225, 8.52], [10.303, 8.866, 12.067], [8.641, 9.618, 8.006], [7.549, 8.554, 5.154], [0.334, 2.55, 15.604], [2.303, 2.66, 11.654], [0.167, 6.698, 8.54], [8.772, 8.165, 7.304], [3.753, 8.69, 8.981], [2.739, 9.894, 9.349], [9.89, 0.076, 7.727], [0.53, 3.888, 10.081], [1.446, 0.354, 12.619], [0.75, 8.021, 7.744], [0.772, 8.231, 10.986], [6.002, 7.101, 12.66], [2.434, 0.303, 8.04], [7.038, 8.851, 10.526], [7.188, 7.887, 11.858], [1.981, 3.993, 10.789], [3.214, 4.217, 9.792], [5.025, 7.752, 8.564], [9.002, 6.321, 5.336], [6.27, 2.179, 10.364], [10.246, 2.674, 7.878], [7.629, 2.745, 11.23], [6.013, 2.256, 8.711], [0.651, 9.133, 14.566], [3.163, 4.462, 7.117], [10.315, 2.549, 9.546], [1.912, 5.248, 11.77], [6.071, 10.03, 11.046], [3.552, 1.296, 5.796], [1.809, 5.321, 6.814], [0.192, 9.002, 16.896], [9.44, 5.14, 6.364], [1.423, 5.681, 8.367], [2.34, 0.419, 6.43], [9.31, 5.29, 15.533], [8.935, 7.883, 5.695], [7.305, 10.165, 7.281], [1.364, 9.289, 9.907], [10.115, 3.982, 16.259], [4.047, 4.688, 8.509], [1.264, 8.144, 6.195], [5.156, 1.198, 7.814], [0.493, 4.634, 6.094], [6.259, 7.853, 9.543], [1.842, 1.138, 11.309], [8.875, 2.41, 10.286], [9.471, 5.82, 7.841], [0.996, 1.225, 6.024], [10.416, 8.448, 5.291], [5.514, 4.629, 15.509], [2.024, 6.709, 5.948], [6.22, 2.295, 5.686], [6.49, 9.203, 6.233], [7.465, 2.416, 8.002], [5.609, 8.139, 7.089], [10.476, 7.098, 10.086], [2.268, 9.375, 5.907], [0.713, 1.326, 10.119], [5.518, 10.246, 5.498], [4.505, 5.063, 22.796], [8.398, 7.353, 18.218], [6.989, 10.312, 21.028], [8.464, 3.312, 22.415], [10.303, 7.072, 18.197], [5.887, 8.63, 19.218], [8.632, 10.052, 15.294], [1.739, 3.309, 21.029], [4.507, 8.561, 22.792], [6.986, 3.313, 21.032], [9.712, 3.321, 20.828], [4.507, 1.562, 22.793], [6.054, 7.352, 16.15], [5.874, 5.063, 21.323], [4.464, 10.314, 20.836], [4.544, 3.099, 17.17], [9.788, 2.066, 14.457], [1.739, 6.809, 21.032], [2.065, 1.557, 22.843], [9.759, 1.564, 22.781], [3.297, 8.276, 18.948], [0.626, 5.06, 21.314], [10.038, 6.637, 16.045], [7.319, 8.564, 22.844], [2.064, 5.057, 22.844], [0.375, 1.628, 19.302], [0.481, 8.618, 19.26], [6.999, 2.024, 16.001], [8.022, 1.174, 14.519], [0.629, 8.558, 21.312], [4.461, 6.814, 20.837], [6.124, 5.23, 18.659], [1.736, 3.614, 17.942], [4.986, 7.963, 13.632], [5.504, 0.856, 12.408], [1.709, 6.636, 17.257], [5.209, 9.017, 15.354], [0.629, 1.558, 21.311], [7.32, 1.561, 22.842], [7.769, 5.29, 16.202], [6.095, 10.428, 14.062], [10.368, 10.377, 18.475], [3.425, 3.054, 18.813], [2.065, 8.56, 22.843], [8.096, 2.901, 18.128], [6.988, 6.812, 21.033], [1.742, 10.31, 21.026], [7.016, 0.942, 17.782], [1.878, 2.806, 15.219], [3.126, 5.337, 19.092], [9.758, 5.065, 22.788], [10.135, 3.235, 18.404], [9.759, 8.561, 22.784], [8.465, 6.81, 22.416], [4.459, 3.318, 20.838], [9.712, 6.813, 20.827], [7.317, 5.062, 22.846], [3.21, 3.308, 22.422], [8.466, 10.311, 22.413], [5.876, 1.562, 21.321], [9.715, 10.313, 20.827], [3.212, 10.308, 22.419], [8.48, 10.327, 18.303], [3.843, 3.375, 14.95], [5.76, 1.434, 19.18], [6.54, 7.13, 18.135], [3.211, 6.808, 22.422], [5.877, 8.563, 21.321], [4.207, 9.974, 18.789], [9.163, 5.0, 13.985], [0.016, 1.607, 16.923], [6.474, 3.915, 17.15], [1.867, 5.212, 18.197], [7.395, 1.673, 12.522], [2.186, 6.901, 14.344], [5.526, 10.168, 17.057], [4.818, 6.39, 11.777], [3.397, 6.821, 19.547], [3.563, 4.851, 13.764], [4.524, 2.107, 13.616], [3.098, 6.352, 12.685], [0.225, 5.209, 18.98], [6.452, 5.865, 15.213], [1.668, 7.903, 15.773], [3.285, 8.875, 15.922], [9.983, 9.425, 15.532], [0.644, 9.642, 13.07], [3.05, 1.106, 18.717], [7.964, 5.071, 13.059], [6.821, 6.079, 13.648], [2.15, 7.758, 11.763]]}, "structure_after_r2SCAN": {"cell_angstrom": [10.5, 10.5, 28.0], "elements": "O Si O O Si Si O O O O O Si O Si O Si O O Si O O O O Si Si O Si O Si O Si O O O Si Si O O Si O O O Si O Si O Si Si Si O O O Si Si O O O Si O O O O O O O Si O O O O O O O O O Hf Hf O O O O O O O O Hf O O O O O O O Hf O O O O O O Hf Hf O O O O Hf O Hf Hf O O O Hf Hf O O O O Hf O O O Hf O Hf O O O Hf Hf Hf O Hf O Hf O Hf Hf Hf Hf O O Hf Be O O O O Be O O Ta O Be Ta O Be Be O Be O O", "tags": "1000001100100110001011011011110010101011100100010011000011100010000010102122111222221221122212122111122111111221111212211121222222222211112211111111111111111111111", "positions_angstrom": [[8.348, 9.422, 9.612], [5.124, 1.172, 6.176], [5.323, 3.706, 8.514], [8.865, 1.651, 5.879], [7.66, 2.62, 6.398], [10.136, 1.412, 6.849], [7.678, 4.246, 11.749], [3.248, 0.447, 10.545], [8.237, 4.099, 6.145], [4.528, 6.225, 8.52], [10.369, 8.852, 12.037], [8.641, 9.618, 8.006], [7.549, 8.554, 5.154], [0.517, 2.531, 15.354], [2.351, 2.673, 11.645], [0.167, 6.698, 8.54], [8.772, 8.165, 7.304], [3.753, 8.69, 8.981], [2.751, 9.899, 9.339], [9.89, 0.076, 7.727], [0.553, 3.903, 10.1], [1.529, 0.353, 12.57], [0.75, 8.021, 7.744], [0.822, 8.224, 10.944], [6.091, 7.082, 12.555], [2.434, 0.303, 8.04], [7.061, 8.867, 10.467], [7.253, 7.944, 11.805], [2.003, 4.016, 10.814], [3.22, 4.23, 9.794], [5.025, 7.752, 8.564], [9.002, 6.321, 5.336], [6.286, 2.208, 10.355], [10.246, 2.674, 7.878], [7.682, 2.792, 11.162], [6.013, 2.256, 8.711], [0.714, 9.178, 14.467], [3.163, 4.462, 7.117], [10.358, 2.567, 9.534], [1.958, 5.257, 11.806], [6.08, 10.054, 10.917], [3.552, 1.296, 5.796], [1.809, 5.321, 6.814], [0.333, 8.995, 16.755], [9.44, 5.14, 6.364], [1.423, 5.681, 8.367], [2.34, 0.419, 6.43], [9.513, 5.307, 15.361], [8.935, 7.883, 5.695], [7.305, 10.165, 7.281], [1.362, 9.319, 9.875], [10.326, 3.97, 16.014], [4.047, 4.688, 8.509], [1.264, 8.144, 6.195], [5.156, 1.198, 7.814], [0.493, 4.634, 6.094], [6.29, 7.844, 9.507], [1.9, 1.162, 11.275], [8.907, 2.399, 10.227], [9.471, 5.82, 7.841], [0.996, 1.225, 6.024], [10.416, 8.448, 5.291], [5.714, 4.672, 15.4], [2.024, 6.709, 5.948], [6.22, 2.295, 5.686], [6.49, 9.203, 6.233], [7.465, 2.416, 8.002], [5.609, 8.139, 7.089], [10.486, 7.099, 10.078], [2.268, 9.375, 5.907], [0.763, 1.352, 10.1], [5.518, 10.246, 5.498], [4.944, 5.132, 22.518], [8.65, 7.338, 18.046], [7.429, 10.38, 20.75], [8.904, 3.381, 22.137], [10.556, 7.113, 18.062], [6.288, 8.726, 18.948], [8.69, 10.079, 15.302], [2.179, 3.377, 20.752], [4.946, 8.629, 22.515], [7.426, 3.382, 20.755], [10.151, 3.389, 20.55], [4.947, 1.63, 22.515], [6.258, 7.38, 15.988], [6.314, 5.132, 21.045], [4.904, 10.383, 20.558], [4.782, 3.113, 16.984], [9.936, 2.019, 14.243], [2.179, 6.877, 20.754], [2.504, 1.625, 22.565], [10.199, 1.633, 22.504], [3.714, 8.327, 18.691], [1.065, 5.128, 21.037], [10.258, 6.622, 15.913], [7.758, 8.632, 22.566], [2.503, 5.125, 22.567], [0.775, 1.707, 19.037], [0.896, 8.666, 19.016], [7.232, 2.086, 15.775], [8.162, 1.15, 14.33], [1.068, 8.627, 21.034], [4.9, 6.883, 20.559], [6.433, 5.214, 18.543], [2.044, 3.694, 17.638], [5.033, 7.912, 13.506], [5.572, 0.914, 12.266], [1.966, 6.724, 17.072], [5.38, 9.036, 15.18], [1.069, 1.627, 21.034], [7.759, 1.63, 22.565], [7.981, 5.301, 16.05], [6.218, 10.42, 13.868], [10.705, 10.429, 18.303], [3.673, 3.152, 18.617], [2.504, 8.629, 22.565], [8.425, 2.893, 17.886], [7.428, 6.88, 20.755], [2.181, 10.378, 20.748], [7.406, 0.911, 17.505], [2.054, 2.796, 14.962], [3.425, 5.406, 18.846], [10.197, 5.133, 22.511], [10.443, 3.276, 18.165], [10.199, 8.629, 22.506], [8.905, 6.879, 22.138], [4.899, 3.386, 20.56], [10.151, 6.882, 20.549], [7.757, 5.13, 22.568], [3.649, 3.376, 22.144], [8.905, 10.379, 22.135], [6.316, 1.63, 21.043], [10.154, 10.381, 20.549], [3.651, 10.377, 22.141], [8.826, 10.34, 18.186], [4.013, 3.424, 14.856], [6.181, 1.451, 18.894], [6.8, 7.123, 17.951], [3.651, 6.877, 22.144], [6.317, 8.631, 21.043], [4.575, 10.062, 18.541], [9.33, 5.059, 13.806], [0.28, 1.602, 16.693], [6.727, 3.895, 16.986], [2.153, 5.291, 17.94], [7.478, 1.707, 12.416], [2.35, 7.009, 14.201], [5.808, 10.221, 16.802], [4.95, 6.354, 11.639], [3.744, 6.883, 19.302], [3.724, 4.93, 13.701], [4.679, 2.173, 13.513], [3.236, 6.387, 12.583], [0.567, 5.239, 18.756], [6.632, 5.905, 15.104], [1.848, 8.007, 15.628], [3.452, 9.01, 15.732], [10.047, 9.406, 15.45], [0.712, 9.66, 12.998], [3.405, 1.185, 18.548], [8.093, 5.124, 12.938], [6.956, 6.102, 13.535], [2.245, 7.744, 11.62]]}, "run_times": ["melt and quench of 2 cells with the learned potential PET-MAD, 64 runs (163 atoms): 3,108 to 7,064 s each on 4 vCPUs (AMD EPYC).", "r²SCAN relaxation, 128 runs (163 atoms): 104 to 1,560 s each on 16 vCPUs (AMD EPYC, Intel Xeon).", "HSE06 single point, 4 runs (163 atoms): 369 to 661 s each on 16 vCPUs (AMD EPYC, Intel Xeon)."]}